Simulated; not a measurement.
{"series": "Wet etching by H₂SO₅, as an oxidant, with 3 further water molecules: SiF₃ bound to a bridging C", "what_changes": "the group that leaves", "about": "These values are gathered from the members' own records, and the series may have further members that aren't given here. A pair of members is compared in the methods that have both. The methods disagree on it if two put it in opposite orders, each by more than any stated margin, and it's otherwise too close to tell if one is within that margin. Signs are counted likewise. A percentage is null where the mean size is within the margin. Agreement between methods doesn't show that they're right.", "quantities": [{"quantity": "the free-energy barrier at 25 °C, in kJ/mol, as the largest rise from the separate reactants, their complex or an intermediate", "methods_and_checks": ["Each cluster is a free molecule, whose name gives the bond that breaks after a dash, or as atoms 1 and 2 of its SMILES, and one step's rate isn't a film's etch rate. The functionals' values are def2-TZVPD single points by PySCF 2.15.1, in SMD water unless another continuum is named, on B3LYP-D4's structures, which a learned potential proposed, and with B3LYP-D4's vibrations. Any CCSD(T) is Psi4 1.11's DLPNO, with MP2's correction to the basis limit and ωB97M-V's solvation. The separate reactants are the cluster alone, and the etchant with its waters, each at 1 mol/L but for water, which is pure. Every method's barrier is along the path whose top is the lowest found by ωB97M-V, though it may start from a minimum beside that path, and every method's highest free energy is on that same path, which needn't be the lowest by the other methods. These calculations missed their check against measurements. ωB97M-V's barriers are 13 kJ/mol (17%) off on average for molecules in water, and order 49 of 53 clearly different pairs rightly, but its differences are about as far off as the measured ones are large. Against films' etch rates it's 27 kJ/mol (30%) off for Si, Ge and their compounds, and 44 (54%) too low for metals' oxides. It orders only 24 of 35 clear pairs of films rightly, and wrongly makes nitride faster than silica in dilute HF, and Ge slower than Si in H₂O₂.", "In our oxidations by peroxides, ωB97M-V is on average 14 kJ/mol (about 12% of the barrier) above CCSD(T) at 100 highest saddles whose O–O is over 1.7 Å, by up to 49, but on average level with it at 292 shorter ones. So a barrier with a long O–O is probably too high, and its choice between two mechanisms with unlike O–O lengths is unreliable.", "The products' complex is the lowest oxidised form that was found, which may lie further steps beyond the last saddle.", "The etchant's parts start together, and the cost of bringing them together from a dilute bath is left out."], "members": [{"member": "SiF₃–CH₃", "note": "Oxidation in several steps. Its zero leaves out the coming together of HSO₅⁻ and H₃O⁺ from a dilute bath, whose free energy is +20 kJ/mol by ωB97M-V at 1 mol/L, from three waters round each. Its record lists a doubt.", "ωB97M-V": 158.6, "PBE0-D3(BJ)": 135.2, "r²SCAN-D4": 97.6, "LC-ωPBE-D3(BJ)": 176.6, "ωB97M-V in C-PCM": 180.5}, {"member": "SiF₃–CH₂SiH₃", "note": "Oxidation in several steps. Its zero leaves out the coming together of HSO₅⁻ and H₃O⁺ from a dilute bath, whose free energy is +20 kJ/mol by ωB97M-V at 1 mol/L, from three waters round each. Its record lists a doubt.", "ωB97M-V": 148.5, "PBE0-D3(BJ)": 125.6, "r²SCAN-D4": 86.3, "LC-ωPBE-D3(BJ)": 167.2, "ωB97M-V in C-PCM": 167.6}], "agreement": {"margin": 4.0, "all methods": {"on_each_member's_sign": {"agree": 2, "disagree": 0}, "on_each_pair's_order": {"agree": 1, "disagree": 0}}, "PBE0-D3(BJ) against ωB97M-V": {"on_each_member's_sign": {"agree": 2, "disagree": 0}, "on_each_pair's_order": {"agree": 1, "disagree": 0}, "mean_difference": -23.2, "mean_absolute_difference_as_percent_of_the_mean_size": 15.1, "mean_absolute_difference_in_changes_between_members_as_percent_of_their_mean_size": 5.0}, "r²SCAN-D4 against ωB97M-V": {"on_each_member's_sign": {"agree": 2, "disagree": 0}, "on_each_pair's_order": {"agree": 1, "disagree": 0}, "mean_difference": -61.6, "mean_absolute_difference_as_percent_of_the_mean_size": 40.1, "mean_absolute_difference_in_changes_between_members_as_percent_of_their_mean_size": 11.9}, "LC-ωPBE-D3(BJ) against ωB97M-V": {"on_each_member's_sign": {"agree": 2, "disagree": 0}, "on_each_pair's_order": {"agree": 1, "disagree": 0}, "mean_difference": 18.3, "mean_absolute_difference_as_percent_of_the_mean_size": 12.0, "mean_absolute_difference_in_changes_between_members_as_percent_of_their_mean_size": 6.9}, "ωB97M-V in C-PCM against ωB97M-V": {"on_each_member's_sign": {"agree": 2, "disagree": 0}, "on_each_pair's_order": {"agree": 1, "disagree": 0}, "mean_difference": 20.5, "mean_absolute_difference_as_percent_of_the_mean_size": 13.4, "mean_absolute_difference_in_changes_between_members_as_percent_of_their_mean_size": 27.7}}}, {"quantity": "the path's highest free energy above the separate reactants at 25 °C, in kJ/mol", "methods_and_checks": ["Each cluster is a free molecule, whose name gives the bond that breaks after a dash, or as atoms 1 and 2 of its SMILES, and one step's rate isn't a film's etch rate. The functionals' values are def2-TZVPD single points by PySCF 2.15.1, in SMD water unless another continuum is named, on B3LYP-D4's structures, which a learned potential proposed, and with B3LYP-D4's vibrations. Any CCSD(T) is Psi4 1.11's DLPNO, with MP2's correction to the basis limit and ωB97M-V's solvation. The separate reactants are the cluster alone, and the etchant with its waters, each at 1 mol/L but for water, which is pure. Every method's barrier is along the path whose top is the lowest found by ωB97M-V, though it may start from a minimum beside that path, and every method's highest free energy is on that same path, which needn't be the lowest by the other methods. These calculations missed their check against measurements. ωB97M-V's barriers are 13 kJ/mol (17%) off on average for molecules in water, and order 49 of 53 clearly different pairs rightly, but its differences are about as far off as the measured ones are large. Against films' etch rates it's 27 kJ/mol (30%) off for Si, Ge and their compounds, and 44 (54%) too low for metals' oxides. It orders only 24 of 35 clear pairs of films rightly, and wrongly makes nitride faster than silica in dilute HF, and Ge slower than Si in H₂O₂.", "In our oxidations by peroxides, ωB97M-V is on average 14 kJ/mol (about 12% of the barrier) above CCSD(T) at 100 highest saddles whose O–O is over 1.7 Å, by up to 49, but on average level with it at 292 shorter ones. So a barrier with a long O–O is probably too high, and its choice between two mechanisms with unlike O–O lengths is unreliable.", "The products' complex is the lowest oxidised form that was found, which may lie further steps beyond the last saddle.", "The etchant's parts start together, and the cost of bringing them together from a dilute bath is left out."], "members": [{"member": "SiF₃–CH₃", "ωB97M-V": 158.6, "PBE0-D3(BJ)": 135.2, "r²SCAN-D4": 97.6, "LC-ωPBE-D3(BJ)": 176.6, "ωB97M-V in C-PCM": 180.5}, {"member": "SiF₃–CH₂SiH₃", "ωB97M-V": 148.5, "PBE0-D3(BJ)": 125.6, "r²SCAN-D4": 86.3, "LC-ωPBE-D3(BJ)": 167.2, "ωB97M-V in C-PCM": 167.6}], "agreement": {"margin": 4.0, "all methods": {"on_each_member's_sign": {"agree": 2, "disagree": 0}, "on_each_pair's_order": {"agree": 1, "disagree": 0}}, "PBE0-D3(BJ) against ωB97M-V": {"on_each_member's_sign": {"agree": 2, "disagree": 0}, "on_each_pair's_order": {"agree": 1, "disagree": 0}, "mean_difference": -23.2, "mean_absolute_difference_as_percent_of_the_mean_size": 15.1, "mean_absolute_difference_in_changes_between_members_as_percent_of_their_mean_size": 5.0}, "r²SCAN-D4 against ωB97M-V": {"on_each_member's_sign": {"agree": 2, "disagree": 0}, "on_each_pair's_order": {"agree": 1, "disagree": 0}, "mean_difference": -61.6, "mean_absolute_difference_as_percent_of_the_mean_size": 40.1, "mean_absolute_difference_in_changes_between_members_as_percent_of_their_mean_size": 11.9}, "LC-ωPBE-D3(BJ) against ωB97M-V": {"on_each_member's_sign": {"agree": 2, "disagree": 0}, "on_each_pair's_order": {"agree": 1, "disagree": 0}, "mean_difference": 18.3, "mean_absolute_difference_as_percent_of_the_mean_size": 12.0, "mean_absolute_difference_in_changes_between_members_as_percent_of_their_mean_size": 6.9}, "ωB97M-V in C-PCM against ωB97M-V": {"on_each_member's_sign": {"agree": 2, "disagree": 0}, "on_each_pair's_order": {"agree": 1, "disagree": 0}, "mean_difference": 20.5, "mean_absolute_difference_as_percent_of_the_mean_size": 13.4, "mean_absolute_difference_in_changes_between_members_as_percent_of_their_mean_size": 27.7}}}, {"quantity": "the free energy of the whole reaction with the neutral reagent, between separate molecules with no explicit water at 25 °C, in kJ/mol", "methods_and_checks": ["Each cluster is a free molecule, whose name gives the bond that breaks after a dash, or as atoms 1 and 2 of its SMILES, and one step's rate isn't a film's etch rate. The functionals' values are def2-TZVPD single points by PySCF 2.15.1, in SMD water unless another continuum is named, on B3LYP-D4's structures, which a learned potential proposed, and with B3LYP-D4's vibrations. Any CCSD(T) is Psi4 1.11's DLPNO, with MP2's correction to the basis limit and ωB97M-V's solvation. The separate reactants are the cluster alone, and the etchant with its waters, each at 1 mol/L but for water, which is pure.", "Against eight measured equilibria, ωB97M-V's net reactions are 28 kJ/mol (109%) too favourable for the four in which HF replaces a borate's OH, and 6 (47%) off on average for the rest."], "members": [{"member": "SiF₃–CH₃", "ωB97M-V": -328.6, "PBE0-D3(BJ)": -322.3, "r²SCAN-D4": -318.2, "LC-ωPBE-D3(BJ)": -330.8, "CCSD(T)": -338.3, "ωB97M-V in C-PCM": -330.8}, {"member": "SiF₃–CH₂SiH₃", "ωB97M-V": -312.5, "PBE0-D3(BJ)": -305.0, "r²SCAN-D4": -301.5, "LC-ωPBE-D3(BJ)": -312.7, "CCSD(T)": -320.5, "ωB97M-V in C-PCM": -314.4}], "agreement": {"margin": 4.0, "all methods": {"on_each_member's_sign": {"agree": 2, "disagree": 0}, "on_each_pair's_order": {"agree": 1, "disagree": 0}}, "PBE0-D3(BJ) against ωB97M-V": {"on_each_member's_sign": {"agree": 2, "disagree": 0}, "on_each_pair's_order": {"agree": 1, "disagree": 0}, "mean_difference": 6.9, "mean_absolute_difference_as_percent_of_the_mean_size": 2.2, "mean_absolute_difference_in_changes_between_members_as_percent_of_their_mean_size": 7.5}, "r²SCAN-D4 against ωB97M-V": {"on_each_member's_sign": {"agree": 2, "disagree": 0}, "on_each_pair's_order": {"agree": 1, "disagree": 0}, "mean_difference": 10.7, "mean_absolute_difference_as_percent_of_the_mean_size": 3.3, "mean_absolute_difference_in_changes_between_members_as_percent_of_their_mean_size": 3.7}, "LC-ωPBE-D3(BJ) against ωB97M-V": {"on_each_member's_sign": {"agree": 2, "disagree": 0}, "on_each_pair's_order": {"agree": 1, "disagree": 0}, "mean_difference": -1.2, "mean_absolute_difference_as_percent_of_the_mean_size": 0.4, "mean_absolute_difference_in_changes_between_members_as_percent_of_their_mean_size": 12.4}, "CCSD(T) against ωB97M-V": {"on_each_member's_sign": {"agree": 2, "disagree": 0}, "on_each_pair's_order": {"agree": 1, "disagree": 0}, "mean_difference": -8.85, "mean_absolute_difference_as_percent_of_the_mean_size": 2.8, "mean_absolute_difference_in_changes_between_members_as_percent_of_their_mean_size": 10.6}, "ωB97M-V in C-PCM against ωB97M-V": {"on_each_member's_sign": {"agree": 2, "disagree": 0}, "on_each_pair's_order": {"agree": 1, "disagree": 0}, "mean_difference": -2.05, "mean_absolute_difference_as_percent_of_the_mean_size": 0.6, "mean_absolute_difference_in_changes_between_members_as_percent_of_their_mean_size": 1.9}}}]}